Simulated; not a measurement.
{"formula": "NbIrSe4", "space_group": "Cm", "property": "Pockels effect", "method": {"name": "r²SCAN perturbation theory for χ⁽²⁾, the Raman tensors and the Born charges, and r²SCAN+rVV10 finite displacements for the vibrations at Γ, in a clamped cell at 0 K and at low optical frequency", "program": "The DFT code, with our own scripts for combining those by Veithen, Gonze and Ghosez's formula", "known_error": "The error of these figures isn't known, since our tests against measurement counted no such run."}, "notes": ["The values leave out spin–orbit coupling."], "caution": "Some of these results are doubtful; see the notes after them.", "values": {"largest_r_pm_per_V": null, "largest_n3r_pm_per_V": null, "largest_n3r_over_the_permittivity_along_the_field_pm_per_V": null}, "structure": {"cell": {"a": 13.208, "b": 3.598, "c": 5.873, "beta": 109.68}, "sites": [["Ir", "2a", 0, 0, 0], ["Nb", "2a", 0.49, 0, 0.5967], ["Se", "2a", 0.1034, 0, 0.4494], ["Se", "2a", 0.3927, 0, 0.1084], ["Se", "2a", 0.6344, 0, 0.9905], ["Se", "2a", 0.8526, 0, 0.5953]], "relaxed_in": "r²SCAN+rVV10", "starting_structure": "a calculated one from the Alexandria database"}, "ground_state": {"method": "r²SCAN+rVV10", "program": "dft", "energy_above_hull_meV_per_atom": 10, "magnetic_order": "none"}, "notes_on_the_results": {"notes": ["Those differ slightly, which adds to the error of any difference between the runs, and can by itself fail a check.", "This run failed a check, so its figures are only in these notes, as calculated, and aren't given as values. In r²SCAN+rVV10 the least direct gap is only 0.49 eV, under our limit of 0.7 eV, below which a response of third order depends strongly on the gap, and may not be converged.", "The electrons' response keeps r²SCAN's own gap, which is about 0.4 eV on its k-mesh, though a mesh can miss the band edges. The cell is clamped, as above its acoustic resonances, so the part that a piezoelectric strain adds is left out.", "r in pm/V, with its electrons' and its ions' parts in brackets, and x along a, y along b and z normal to both: r₆₂ = −14.3 (−7.97, −6.29), r₄₂ = +14.0 (+6.94, +7.10), r₁₃ = +8.34 (+7.42, +0.91), r₂₃ = +7.54 (+5.18, +2.36), r₁₁ = −6.17 (−5.59, −0.58), r₂₁ = −5.16 (−4.35, −0.81), and the other independent entries are smaller.", "The largest coefficient for any polarisation of the light and direction of the field is 21.9 pm/V, for light polarised at θ = 64° from z and φ = 128° from x, and a field at θ = 73° from z and φ = 109° from x. The clamped permittivity along that field is 32.9.", "Of that coefficient, taken as positive, the electrons give +12.7 pm/V and the ions +9.19. The ions' largest parts come from the vibrations at 127 cm⁻¹ (+5.15 pm/V, with its kinetic energy 77% on Se and 23% on Nb) and 191 cm⁻¹ (+2.36 pm/V, with 60% on Se and 40% on Nb).", "The electrons' refractive index n at low frequency is 3.073 for light polarised at θ = 67° from z and φ = 0° from x; 3.870 at θ = 23° from z and φ = 180° from x; 4.691 along b (x lies along a, and z is normal to a and b). A field E changes the refractive index n by −n³rE/2.", "The product n³r reaches 1658 pm/V, for light polarised at θ = 64° from z and φ = 113° from x, and a field at θ = 72° from z and φ = 107° from x. There n is 4.345 and r is 20.2 pm/V, of which the electrons give +11.4 pm/V and the ions +8.77. The ions' largest parts come from the vibrations at 127 cm⁻¹ (+4.80 pm/V, with its kinetic energy 77% on Se and 23% on Nb) and 191 cm⁻¹ (+2.37 pm/V, with 60% on Se and 40% on Nb).", "The ratio of n³r to the clamped permittivity along the field reaches 71.5 pm/V, for light polarised at θ = 69° from z and φ = 111° from x, and a field at θ = 77° from z and φ = 159° from x. There n is 4.394, the clamped permittivity is 15.1, and r is 12.7 pm/V, of which the electrons give +8.71 pm/V and the ions +4.01. The ions' largest parts come from the vibrations at 127 cm⁻¹ (+1.71 pm/V, with its kinetic energy 77% on Se and 23% on Nb) and 191 cm⁻¹ (+0.82 pm/V, with 60% on Se and 40% on Nb).", "The remaining notes are on the crystal's structure and ground state.", "The crystal lies 10 meV per atom above another structure of this formula, one built by analogy with a form of NbIrTe₄, in space group Pmn2_1.", "In r²SCAN+rVV10, a gap as narrow as this crystal's is often half the real one, or less."]}, "run_times": {"this_property": ["r²SCAN DFPT Raman tensors and χ⁽²⁾ with their ground state (6 atoms, 196 k-points, 2,560-point non-uniform k-mesh for the field's response in a reduced basis): 3.0 h on 16 vCPUs (Intel Xeon).", "r²SCAN DFPT Raman tensors and χ⁽²⁾ with their ground state (6 atoms, 486 k-points, 5,733-point k-mesh for the density and further k-points of its own for the field's response): 23 min on 32 vCPUs (Intel Xeon).", "r²SCAN+rVV10 finite-difference Γ-point phonons with their ground state (6 atoms, 336 k-points): 2.9 min on 16 vCPUs (Intel Xeon).", "r²SCAN DFPT permittivity and Born charges with their ground state (6 atoms, 336 k-points, 2,304-point k-mesh for the density and further k-points of its own for the field's response): 6.3 min on 16 vCPUs (Intel Xeon).", "Together these used 62 vCPU-hours."]}}